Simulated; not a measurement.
{"step": "cyclo[C(CH3)(SiCl)CHCHCHCH]* → cyclo[C(CH3)(Si)CHCHCHCH]* + Cl*", "face": "ScSi(010)", "about": "Part of a network of reactions for the thermal atomic layer deposition of ScSi on itself. The slab was cut from the crystal at rev-vdW-DF2's lattice (a = 3.975, b = 9.870, c = 3.658 Å), and is 7.6 Å thick, with its lowest 50% of atoms held and Sc and Si outermost. In rev-vdW-DF2 it had the lowest surface energy of 26 endings of 9 low-index faces that aren't polar, each in its smallest cell, at chemical potentials midway between those of the film's equilibria with its two neighbouring solids. In rev-vdW-DF2's tests of this slab with Cl, CO and an adatom, a finer k-mesh than the energies' moved an energy of adsorption by up to 0.01 eV (0.6%), a wider cell (where the site was the same) by 0.007 eV (0.3%), and more held layers by 0.02 eV (1.1%), where the percentages are of those energies' mean size. Its low work function can bring the program's warning of density in the vacuum, but 7.5 Å more vacuum moved the energies of HN(CH₃)₂, CH₃ and Br by at most 0.001 eV (0.1% of their binding).", "method": "Plane-wave PAW DFT in our DFT code. rev-vdW-DF2 made the structures and vibrations, from starts that learned potentials proposed, and r²SCAN+rVV10, optB88-vdW and RPBE are single points on those structures. optB88-vdW is close kin to rev-vdW-DF2, so their agreement shows little, and RPBE has no dispersion, so it binds large fragments too weakly. A star marks what is adsorbed. Each fragment is alone in its cell on a clean face, where a film that grows is crowded and rough. Energies are electronic, with no zero-point energy unless they say so. The slab is Sc32Si32, with its lowest 32 atoms held, in a cell of 1.16 nm² by 27.5 Å, with a dipole correction. Its k-mesh is 2×2 shifted for structures and 3×3 for energies, which are extrapolated from a Gaussian smearing of 0.2 eV. Each energy had a search for lower electronic states. rev-vdW-DF2's also tested for a magnet, and the other methods have spin only where it found one. Wavenumbers are with the slab held still, so by the reduced mass the stretch of a bond to one of its atoms is too low, by up to about half where that atom is much the lighter. Reactants and products are each at their lowest found, and apart, from runs that aren't among those timed here. Atoms count as bonded within 1.22 times the sum of their covalent radii plus 0.1 Å, and hollows of different stacking aren't told apart.", "search": "The learned potential PET-MAD began 18 scans and 40 guesses with the bonds half made, and refined the lowest. DFT tried 1 of the lowest paths, and a lower one may exist. Moves between sites and conformers are taken to be faster than the step. One calculator jumped between all these structures, which is the likely cause of any warning on its trajectory's energy.", "known_errors": ["Against 15 barriers of small molecules on Ru, Rh, Ir and NiAl, derived from measurements (three are those of functionals that match molecular beams, one of them RPBE), the mean absolute error was 0.41 eV (46% of the mean size) in rev-vdW-DF2, 0.50 (55%) in r²SCAN+rVV10, 0.35 (39%) in optB88-vdW and 0.16 (18%) in RPBE. On average rev-vdW-DF2 put the 7 from the gas 0.56 eV (77%) too low, the 5 splittings on the surface 0.29 eV (31%) too low and the 3 recombinations 0.28 eV (22%) too high. In rev-vdW-DF2, 29 differences between them of over 0.2 eV (0.87 on average) were 58% off, and 86% had the right sign. So rev-vdW-DF2 missed our pass mark (0.2 eV and 25%, with differences under 50% off and 85% right in sign). RPBE met it. Trends between faces are barely tested. No measured case had a halogen, a precursor or a large ligand, or was on Mo or a silicide.", "A random 162 steps were searched again on PET-MAD alone, about three times as hard and from another seed. In rev-vdW-DF2 its top was over 0.1 eV lower (about 14% of a typical barrier) in 24, and that much higher in 11. Only 10 of the lower ones were converged saddles that lead to the products, and those were at most 0.5 eV lower.", "As a test of the program alone, VASP made r²SCAN+rVV10 single points on the same structures for 1099 steps of smaller fragments without spin. Its barriers differed from our DFT code's by a mean 0.004 eV (0.6% of their mean size), and by at most 0.03."], "outcome": "On the lowest proposed path DFT found no saddle, and its start relaxed straight to the products. The top is no stationary point: DFT relaxed it with its reacting coordinates held where PET-MAD's path was highest, and with springs on any other bond within the adsorbate that was about to part.", "reaction_energy_eV": {"rev-vdW-DF2": -2.48, "r²SCAN+rVV10": -2.68, "optB88-vdW": -2.53, "RPBE": -2.8, "range": "0.32 eV, 12% of their mean size (0.20 eV without RPBE)", "signs": "agree"}, "in_rev-vdW-DF2": {"apart": {"cyclo[C(CH3)(SiCl)CHCHCHCH]*": "Si to 2 Sc and 1 Si; Cl to 1 Sc; C to 1 Sc; H to 1 Sc; C to 2 Sc", "cyclo[C(CH3)(Si)CHCHCHCH]*": "Si to 2 Sc and 1 Si; C to 1 Sc (×2)", "Cl*": "Cl to 2 Sc"}, "along_the_path": {"top": {"eV_against_the_top_on_the_structures_mesh": 0.0, "parting_Si6–Cl7_Å": 2.49, "bonded": "Si to 3 Sc and 1 Si; Cl to 1 Sc; C to 1 Sc"}, "after": {"eV_against_the_top_on_the_structures_mesh": -1.93, "parting_Si6–Cl7_Å": 4.12, "bonded": "C to 1 Sc (×4); Si to 4 Sc and 1 Si; Cl to 2 Sc; C to 2 Sc"}}, "at_the_top": {"bonds_to_the_slab_Å": {"Si6–Si(s)": [2.38], "Si6–Sc(s)": [2.64, 3.05, 3.26], "Cl7–Sc(s)": [2.5], "C8–Sc(s)": [2.64]}, "own_bonds_Å": {"C1–C5": 1.52, "C5–Si6": 2.08, "Si6–Cl7": 2.49, "C5–C8": 1.47, "C8–C10": 1.39, "C10–C12": 1.43, "C5–C14": 1.47, "C12–C14": 1.38}, "bader_charge_e": -1.04, "bader_charges_e": {"C1": -0.01, "C5": -0.41, "Si6": 0.34, "Cl7": -0.71, "C8": -0.2, "C10": -0.04, "C12": -0.03, "C14": -0.08}, "work_function_eV": {"clean": 2.93, "with_it": 3.22}, "d_band_centre_of_the_bonded_atoms_when_clean_eV": 1.38, "largest_move_of_a_slab_atom_Å": 0.16, "wavenumbers_cm-1": "30 50 63 87 97 123 132 141 192 211 226 260 318 349 369 555 575 657 744 789 814 868 894 903 939 1012 1014 1040 1063 1194 1200 1277 1319 1376 1402 1442 1471 1485 2807 2929 2944 2967 3104 3121 3138", "structure_Å": "C1 0.00 0.00 2.87; H2 0.56 0.66 2.16; H3 0.54 0.12 3.82; H4 0.09 -1.06 2.58; C5 -1.44 0.49 2.97; Si6 -2.78 -0.48 1.71; Cl7 -2.06 -2.69 2.62; C8 -1.73 1.90 2.63; H9 -1.04 2.50 2.01; C10 -2.73 2.38 3.46; H11 -3.16 3.38 3.44; C12 -3.10 1.33 4.37; H13 -3.90 1.40 5.10; C14 -2.30 0.23 4.13; H15 -2.34 -0.72 4.66; Si(s) -2.08 -0.30 -0.56; Sc(s) -1.93 -2.96 0.13; Sc(s) -2.39 2.34 0.11; Sc(s) -4.83 -0.28 0.05"}}, "notes": ["Past the top further bonds part, to give (MeCp)* + Cl* + Si*, so the path doesn't end at the equation's products, and any backward rate follows only from detailed balance.", "In rev-vdW-DF2, r²SCAN+rVV10, optB88-vdW, RPBE the top lies below the reactants or the products, so the barrier is at least the rise to the higher of those."], "run_times": ["a search for a fragment's poses with the learned potential PET-MAD (79 atoms): 962 s on 16 vCPUs (AMD EPYC).", "a search for a step's saddles with the learned potential PET-MAD (79 atoms): 911 s on 16 vCPUs (Intel Xeon).", "rev-vdW-DF2 search for a saddle and its ends in our DFT code, with the learned potential PET-MAD choosing the steps (79 atoms): 2,781 s on 16 vCPUs (Intel Xeon).", "rev-vdW-DF2 relaxation of a slab in our DFT code (64 atoms): 66 s on 16 vCPUs (Intel Xeon).", "rev-vdW-DF2 single point on a slab in our DFT code, with a search for lower electronic states, 3 runs (64 to 79 atoms): 44 to 1,326 s each on 16 vCPUs (Intel Xeon).", "r²SCAN+rVV10 single point on a slab in our DFT code, with a search for lower electronic states, 2 runs (64 to 79 atoms): 184 to 309 s each on 16 vCPUs (AMD EPYC, Intel Xeon).", "optB88-vdW single point on a slab in our DFT code, with a search for lower electronic states, 2 runs (64 to 79 atoms): 57 to 177 s each on 16 vCPUs (Intel Xeon).", "RPBE single point on a slab in our DFT code, with a search for lower electronic states, 2 runs (64 to 79 atoms): 38 to 83 s each on 16 vCPUs (AMD EPYC, Intel Xeon).", "rev-vdW-DF2 force constants of an adsorbate by finite differences in our DFT code, 3 runs (79 atoms): 516 to 1,412 s each on 16 vCPUs (Intel Xeon)."]}